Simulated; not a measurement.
{"formula": "C4H2ClN3O2", "space_group": "Pna2_1", "property": "refractive index and optical absorption", "method": {"name": "r²SCAN+rVV10 by independent particles, moved to HSE06's gap, without excitons, local fields, phonons or spin–orbit coupling", "program": "dft", "known_error": "In our tests on three crystals of molecules or rare-gas atoms the refractive index was 6 to 9% too high, partly because their relaxed cells are denser than the measured ones."}, "notes": ["Local fields, which are strong in a molecule or a molecular ion, would lower the index most along its bonds, and can halve the birefringence, though they hardly changed a carbonate's.", "The onsets rest on HSE06's gap, which is too narrow in such crystals, and leave out excitons, which lower a real edge and so take back much of that error, or reverse it. In our two tests, that gap lay 0.3 and 0.4 eV above the measured edge of absorption.", "Coordinates of k are in the reciprocal axes of the conventional cell.", "The remaining notes are on the crystal's structure and ground state.", "In a crystal of molecules, the gap in r²SCAN+rVV10 was typically 35 to 45% narrower than by G₀W₀ in our tests."], "structure": {"cell": {"a": 7.798, "b": 13.115, "c": 5.459}, "sites": [["C", "4a", 0.0694, 0.1331, 0], ["C", "4a", 0.0839, 0.8262, 0.1653], ["C", "4a", 0.1964, 0.9331, 0.4815], ["C", "4a", 0.2173, 0.884, 0.2584], ["H", "4a", 0.0959, 0.7854, -0.0065], ["H", "4a", 0.2025, 0.4794, 0.0597], ["O", "4a", 0.0001, 0.4297, 0.7354], ["O", "4a", 0.1159, 0.3575, 0.4181], ["N", "4a", 0.0498, 0.9244, 0.605], ["N", "4a", 0.0623, 0.1827, 0.7884], ["N", "4a", 0.1217, 0.3913, 0.6276], ["Cl", "4a", 0.2412, 0.6453, 0.6604]], "relaxed_in": "r²SCAN+rVV10", "starting_structure": "a measured one from the Crystallography Open Database"}, "values": {"refractive_index_at_long_wavelengths": 1.82, "electronic_permittivity": 3.32, "refractive_index_at_589_nm": 1.88, "refractive_index_at_589_nm_by_polarisation": {"along a": 2.04, "along b": 1.64, "along c": 1.93}, "birefringence_at_long_wavelengths": 0.347, "birefringence_at_589_nm": 0.399, "abbe_number": 20, "onset_of_direct_absorption_at_1_per_μm_eV": 4.03, "onset_above_band_gap_eV": 0.06, "onset_of_direct_absorption_at_10_per_μm_eV": 4.07, "direct_absorption_at_589_nm_per_μm": 0, "efficiency_of_an_ideal_solar_cell_0.5_μm_thick_by_direct_absorption_percent": 0.0}, "ground_state": {"method": "r²SCAN+rVV10", "program": "dft", "energy_above_hull_meV_per_atom": 512, "magnetic_order": "none"}, "notes_on_the_results": {"notes": ["Every transition is moved up by 1.17 eV, which makes the least direct gap 4.03 eV, as in HSE06. The band gap in HSE06 is 3.97 eV, and without phonons nothing is absorbed between the two.", "The transition across r²SCAN+rVV10's least direct gap, at a point near k = (0.38, 0.47, 0.47), is weak: its Kane energy 2|p|²/m is 0.12 eV, as a mean over polarisations (0.26 along a, 0.05 along b and 0.06 along c). Several states lie at each end, and the Kane energy is summed over those at one end. The first transition at that point whose mean Kane energy is 1 eV or more lies 0.53 eV higher. But absorption is strong just above that gap, so the transition across the least direct gap doesn't describe the edge.", "Up to 11 eV, the mean ε₂, smoothed by 0.1 eV, has 5 peaks, of which the lowest in energy and the most prominent are 4.6 at 4.8 eV, 3.3 at 5.7 eV, 2.5 at 7.0 eV and 2.7 at 7.9 eV.", "The remaining notes are on the crystal's structure and ground state.", "Its volume ends 8% smaller than in the measured structure from which it began. The calculation leaves out thermal and zero-point expansion."]}, "run_times": {"this_property": ["HSE06 single point with band energies (48 atoms, 30 k-points, bands at 8 k-points): 1.8 min on 32 vCPUs (Intel Xeon).", "r²SCAN+rVV10 single point with independent-particle optics (48 atoms, 36 k-points, 18-point k-mesh for the optics, 231 bands, k·p interpolation between the k-points): 39 s on 16 vCPUs (AMD EPYC).", "r²SCAN+rVV10 single point with independent-particle optics (48 atoms, 36 k-points, 1 k-point for the optics, 71 empty bands): 23 s on 16 vCPUs (AMD EPYC).", "Together these used 75 vCPU-minutes."]}}